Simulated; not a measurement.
{"property": "adsorption energy", "adsorbate": "GaEt3", "adsorbate_name": "triethylgallium", "adsorbate_formula": "C6H15Ga", "surface": "bare NiSi(010), in the setting Pnma, whose b is the shortest axis", "series": ["Adsorption of compounds of Ga on bare NiSi(010), in the setting Pnma, whose b is the shortest axis, changing the ligands", "Adsorption of GaEt3 on bare silicides and aluminides, changing the compound"], "definition": "The energy of the slab with one adsorbate, less those of the relaxed clean slab and the free adsorbate, so that a negative one means binding. It has no zero-point, thermal or spin–orbit term.", "method": "Plane-wave PAW DFT, with a dipole correction and Gaussian smearing of 0.2 eV, extrapolated to none. r²SCAN+rVV10 relaxed the slabs at a cutoff of 570 eV with a shifted 2×2 mesh, and their energies are single points with a shifted 3×3 mesh. rev-vdW-DF2 and vdW-DF2 each relaxed the lowest structure and its references again, with no search of its own (so a looser form may be lower in it) and with the slab scaled to its own lattice, at 510 eV (570 for vdW-DF2). The free adsorbate is in a box, at Γ with 0.01 eV of smearing, relaxed from a conformer that the learned potential OrbMol chose. The DFT code's cutoffs are the middle of a smooth edge, and its single points have its search for lower electronic states. The slab's runs have no spin.", "slab": "The slab was cut from the bulk crystal, with 5 atomic layers. The lowest 2 are held at the bulk's places. Its cell has 40 Ni and 40 Si, and one adsorbate on one side, which is 0.89 per nm².", "search": "The learned potential PET-MAD with D3 and another learned potential proposed poses from 240 starts and 48 further moves. DFT took a few steps in 13 trials, and went on to relax 8. The search was for the whole molecule, and didn't look for its reactions, whose products may lie much lower. Starts were put in contact, so a barrier may lie between the gas and a structure here.", "known_errors": "This sort of face wasn't checked against measurements. On others r²SCAN+rVV10 mostly bound small adsorbates too strongly, with mean errors of 23% for atoms, radicals and CO on bare metals, 31% for other molecules there and 41% on bare conducting compounds. Against the RPA on its own structures, on Cu, Ru, Mo and TiN, r²SCAN+rVV10 bound molecules more strongly by 0.42 eV on average (44%, in 38 cases), and atoms and radicals by 0.45 eV (12%, in 17). rev-vdW-DF2 did so by 21% and 13%. In 70 random cases, two searches that were at least as thorough as this one differed by over 0.05 eV in five (by up to 1.2 eV, or about 50%), and in a sixth only one of them found a minimum with the molecule whole. So a lower structure is missed in a few per cent or more. In 25 cases, 1.3 to 2 times the area moved the energy by 0.02 eV on average (1%), and 0.19 at most. On ten metallic faces two more held layers moved CO's and O's energies by 0.06 eV on average (2%), and by 0.13 at most.", "notes": ["This five-layer slab takes a (1×2) distortion of up to 0.5 Å, which is calculated and not a measured one, and an adsorbate can change it.", "The energies here count from a higher, metastable form."], "doubts": ["Some of these results are doubtful; see the notes after them."], "adsorption_energy_eV": {"r²SCAN+rVV10": -1.59, "rev-vdW-DF2": -1.33, "vdW-DF2": null}, "why_null": {"vdW-DF2": "It didn't keep this form in that functional. It is split into C4H10Ga (bonded to the surface's Ni) and C2H5 (bonded to the surface's Ni). Within the adsorbate 1 Ga–C bond opened."}, "agreement": "The 2 functionals agree on the sign. They span 0.26 eV, or 16% of r²SCAN+rVV10's value.", "lower_product_from_another_start": {"about": "So in r²SCAN+rVV10 the whole adsorbate is at best metastable. The barrier to this wasn't calculated and may be high, and other products may lie lower.", "binding": "It is split into C2H5Ga (bonded to the surface's Ni) and 2 × C2H5 (bonded to the surface's Si). Within the adsorbate 2 Ga–C bonds opened.", "energy_from_the_same_zero_eV": {"r²SCAN+rVV10": -3.49, "rev-vdW-DF2": null, "vdW-DF2": -2.25}, "why_null": {"rev-vdW-DF2": "In that functional the slab distorted far from the adsorbate, so its energy isn't that of binding alone."}}, "in_r²SCAN+rVV10": {"geometry": {"about": "A bond here is a distance within 0.4 Å of the sum of two covalent radii, or 0.3 Å with H.", "binding": "Its Ga is bonded to 2 Ni of the surface; 1 of its C is bonded to 1 Ni of the surface.", "bonds_to_the_surface": {"adsorbate Ga (which had bonds to 3 C) to surface Ni": {"ang": [2.45, 2.56], "bond_index_ICOBI": [0.23, 0.25]}, "adsorbate C (which had bonds to 1 C, 2 H and 1 Ga) to surface Ni": {"ang": [2.09], "bond_index_ICOBI": [0.32]}}, "height_of_its_lowest_Ga_over_the_outermost_Ni_and_Si_ang": 2.2, "its_most_changed_bonds_free_and_adsorbed_ang": {"Ga–C": [[1.971, 2.343], [1.971, 2.016], [1.971, 1.988]], "C–H": [[1.092, 1.108], [1.096, 1.106], [1.097, 1.093], [1.092, 1.096]]}, "angles_free_and_adsorbed_deg": {"at its bonded Ga": [[119.9, 120.0, 120.0], [101.8, 104.4, 116.0]]}, "largest_move_in_the_slab_but_for_H_ang": {"Ni": 0.42}, "shortest_distance_to_its_periodic_images_ang": 3.55}, "parts_of_the_energy_eV": {"straining_the_slab": 0.3, "straining_the_adsorbate": 1.78, "between_its_periodic_images_without_the_slab": -0.02, "joining_the_two_in_those_shapes": -3.65}, "rVV10's_term_within_the_whole_eV": -0.7, "bader_charges_e": {"net_on_the_adsorbate's_atoms": -0.09, "at_its_closest_bonds_before_and_after": {"adsorbate C (which had bonds to 1 C, 2 H and 1 Ga)": [-0.36, -0.33], "adsorbate Ga (which had bonds to 3 C)": [1.26, 1.05], "surface Ni": [-0.53, -0.27]}}, "dipole_of_the_free_adsorbate_debye": 0.01, "work_function_clean_and_covered_eV": [4.81, 4.34], "d_band_centre_of_the_clean_site_from_the_fermi_level_eV": {"Ni": -1.97}, "other_relaxed_structures": [{"binding": "Its Ga is bonded to 2 Ni and 1 Si of the surface; 1 of its C is bonded to 1 Ni of the surface.", "closest_bonds": ["adsorbate Ga (which had bonds to 3 C) to surface Ni, 2.47 Å", "adsorbate C (which had bonds to 1 C, 2 H and 1 Ga) to surface Ni, 2.09 Å"], "energy_from_the_same_zero_eV": -1.54}, {"binding": "Its Ga is bonded to 2 Ni of the surface; 1 of its C is bonded to 1 Ni of the surface.", "closest_bonds": ["adsorbate Ga (which had bonds to 3 C) to surface Ni, 2.45 Å", "adsorbate C (which had bonds to 1 C, 2 H and 1 Ga) to surface Ni, 2.08 Å"], "energy_from_the_same_zero_eV": -1.54}], "structure": {"about": "In Å, from the slab's nearest atom, with z along the outward normal.", "cell_ang": [[10.179, 0.0, 0.0], [0.0, 11.095, 0.0], [0.0, 0.0, 28.0]], "adsorbate": ["Ga 1.65 0.02 1.81", "C 3.02 -2.11 3.38", "C 1.64 -1.58 3.00", "H 2.94 -2.98 4.03", "H 3.58 -2.42 2.49", "H 3.61 -1.36 3.90", "H 1.10 -1.25 3.90", "H 1.03 -2.36 2.53", "C 4.17 1.44 2.39", "C 2.66 1.62 2.50", "H 4.47 1.29 1.33", "H 4.73 2.31 2.73", "H 4.53 0.57 2.94", "H 2.37 1.70 3.55", "H 2.35 2.56 2.03", "C -1.57 -0.24 2.61", "C -0.60 0.68 1.88", "H -2.41 -0.53 1.97", "H -1.10 -1.17 2.93", "H -1.99 0.24 3.50", "H 0.03 1.18 2.64", "H -1.12 1.53 1.43"], "nearest_atoms_of_the_slab": ["Ni 0.00 0.00 0.00", "Ni 5.08 0.15 -0.32", "Ni -2.52 -0.60 -0.48", "Ni 2.57 -0.62 -0.49", "Si 1.59 1.49 -0.55", "Si 6.79 1.57 -0.47", "Si 4.37 -2.08 -0.38", "Si 1.86 -3.13 -0.41", "Si -1.36 0.96 -1.73", "Si 3.63 1.03 -1.80", "Si -0.78 -2.18 -0.41", "Si -0.85 4.35 -0.32", "Ni 5.19 2.68 -1.76", "Si 4.23 4.33 -0.36", "Si -3.29 -3.11 -0.38", "Ni 0.09 2.73 -1.78", "Ni 0.02 -4.54 -0.43", "Ni 2.62 3.25 -1.74", "Ni -2.43 3.25 -1.75"]}}, "as_the_other_functionals_relaxed_it": {"rev-vdW-DF2": {"lattice_longer_by_percent": 0.9, "binding": "Its Ga is bonded to 2 Ni of the surface; 1 of its C is bonded to 1 Ni of the surface. Within the slab 4 Ni–Si bonds formed.", "bond_from_its_Ga_to_Ni_ang": 2.49, "clean_slab's_largest_move_from_r²SCAN+rVV10's_scaled_one_ang": 0.5}}, "orbital_levels_from_the_vacuum_eV": {"about": "An empty level within 1.2 eV of the vacuum is left out.", "r²SCAN+rVV10": {"free_adsorbate": {"highest_filled": -5.84}}}, "notes_on_the_results": {"doubts": ["In rev-vdW-DF2 an atom of the slab far from the adsorbate moved by 0.3 Å, so that value may depend on the size of the cell, and compare two forms of the slab.", "It counts as whole, but has 1 Ga–C bond stretched by over 18%, and so has gone part of the way to a reaction."]}, "runs_below": "They are those on the slab with its adsorbate, and any that ran out of memory. The references' had like inputs, and are left out with their warnings. The first steps were stopped after six on purpose, which the DFT code can call a failure.", "run_times": ["relaxations with a learned potential, and not DFT (102 atoms): 59 s on one shared H100.", "search for poses with the learned potential PET-MAD-S 1.6.0 and D3 (102 atoms): 759 s on 16 vCPUs (Intel Xeon).", "r²SCAN+rVV10 first steps from several poses in the DFT code, 4 runs (102 atoms): 783 to 1,873 s each on 8 vCPUs (AMD EPYC, Intel Xeon).", "r²SCAN+rVV10 relaxation, 8 runs (102 atoms): 66 to 1,494 s each on 8 vCPUs (AMD EPYC, Intel Xeon).", "run in the DFT code that needed more memory: 707 s on 8 vCPUs (Intel Xeon).", "r²SCAN+rVV10 single point (102 atoms): 453 s on 16 vCPUs (Intel Xeon).", "r²SCAN+rVV10 single point, 4 runs (102 atoms): 334 to 1,104 s each on 8 vCPUs (AMD EPYC, Intel Xeon).", "rev-vdW-DF2 relaxation, 2 runs (102 atoms): 328 to 431 s each on 8 vCPUs (AMD EPYC).", "rev-vdW-DF2 single point, 2 runs (102 atoms): 177 to 491 s each on 8 vCPUs (Intel Xeon).", "vdW-DF2 relaxation, 2 runs (102 atoms): 1,129 to 1,766 s each on 8 vCPUs (Intel Xeon).", "vdW-DF2 single point, 2 runs (102 atoms): 116 to 210 s each on 8 vCPUs (AMD EPYC, Intel Xeon)."]}